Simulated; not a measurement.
{"subject": "A step of wet etching: the Ge–Si bond of GeH₃–SiH₃, attacked in water by HO₂⁻, as an oxidant, with 3 further water molecules", "context": "The cluster is a free molecule that stands for one site of SiGe, with no lattice to hold it. The etchant is met in the SC-1 clean. Clusters and etchants are crossed systematically, so this needn't be a workable etch, and one step's rate isn't a film's etch rate.", "cluster_smiles": "[GeH3:1][SiH3:2]", "etchant_smiles": "[O-:3][OH:4]", "numbered_atoms": "1 is the centre, 2 leaves it, and 3 or an atom like it attacks, and parts from 4. Protons on N, O, S and halogens are free to move, so the names are of the starting forms.", "total_charge": -1, "method": {"search": "A learned potential (OrbMol-v2), with a correction for the solvent that we fitted to DFT, searched at random for the complexes, intermediates and saddles, with protons passing directly or by way of the other molecules. It kept only paths on which the named etchant breaks the named bond, though a water may bind the centre too, and which leave the cluster's other bonds whole. So an attack by another of the molecules, on another bond or on a capping group may be faster. Most of that search ran on a quicker network that we taught to copy the potential, which then refined the lowest. All structures are closed shells, so no path by way of radicals, or of the solid's own electrons and holes, was searched.", "structures_and_vibrations": "B3LYP-D4 in PySCF, in a C-PCM continuum of water with SMD's radii (but at least 2 Å for metals), then converged the lowest candidates, followed each saddle downhill to both its ends by relaxations in short steps, and gave the vibrations, by differences of its forces. Its basis is def2-SVP on H to F, and def2-TZVP on heavier atoms without the main groups' f functions, with diffuse functions on N, chalcogens and halogens. Every structure, vibration and energy here is from DFT or beyond. ", "energies": "Final energies are single points by PySCF, in the def2-TZVPD basis with density fitting, in SMD's continuum of water at 25 °C, with SMD18's radii for Br and I and at least 2 Å for each metal. Elements past Kr have def2's scalar-relativistic core potentials, and there is no other relativity, no spin–orbit coupling and no counterpoise correction. The second continuum is C-PCM, with 1.2 times the van der Waals radii (1.32 Å for H, and at least 2.4 Å for metals) and no surface tensions. The values in a vacuum are on the same structures. There most ions with two or more negative charges don't bind their last electrons, which only the basis holds in. CCSD(T) is a composite estimate of its basis limit in a vacuum, with ωB97M-V's solvation energy added: Hartree–Fock in quadruple zeta, MP2's correlation extrapolated from triple and quadruple zeta (both by PySCF), and Psi4's DLPNO-CCSD(T) less its local MP2 in triple zeta, with its normal cut-offs, but for a tight one on pairs and looser ones on triples. The bases are jun-cc-pV(n+d)Z for H, B to F and Al to Cl, cc-pwCVnZ for the d block, and aug-cc-pwCVnZ less its highest diffuse shell for the heavier p block, with core potentials from Cu on. The d block's outer cores and the heavier p block's d shells are correlated, and other cores are frozen. On 14 small reactions of ours, the local approximation was 0.014 eV (0.6% of their mean size) from canonical CCSD(T) on average, and at most 0.04 eV (3%), and bound every complex a little too weakly.", "charges_and_bond_orders": "Charges, Wiberg's bond orders (both in intrinsic atomic orbitals) and frontier levels are ωB97M-V's in SMD. Atoms are numbered by their lines in that point's own structure, and angles are in degrees.", "free_energies": "A free energy adds to each method's energy the zero-point and thermal terms of a rigid rotor and harmonic oscillator, with Grimme's free-rotor entropy for soft modes, at 1 mol/L. Each state is the lowest arrangement that was found for it, with no symmetry number or entropy of conformers, so values are for one bond. Changes of conformer and of hydrogen bonds, the moves of protons away from an intermediate's centre or within the reactants' and products' complexes, and a metal's uptake of water are all taken to be fast.", "barriers_and_rates": "The barrier is the largest rise in free energy along the path, from the separate reactants, their complex, or any intermediate that is reached before that rise's top. B3LYP-D4, with estimated thermal terms, judges which minima off the path are so reached. But where such a minimum seemed deep enough to raise the barrier, and its way in lay within about 30 kJ/mol of that top, ωB97M-V at 25 °C settles it for all methods. Every method's barrier is along the path that is lowest by ωB97M-V, which needn't be its own lowest. Rates are Eyring's, with no tunnelling or recrossing. The continuum is that of pure water at 25 °C at every temperature, which is a rough stand-in for a hot or concentrated bath, and its own entropy is counted in the energy. Bringing molecules together costs a gas's entropy here, so a barrier from the separate reactants probably grows too fast with temperature, by roughly 15 kJ/mol in 100 K, and these rates give no reliable activation energy."}, "known_errors": "These calculations missed their check against measurements, in every method. On 31 measured rates of molecules in water, ωB97M-V's barriers are 13 kJ/mol (17%) off on average, which is over a hundredfold in rate. It orders 49 of 53 clearly different pairs of molecules' rates rightly, but its differences are about as far off as the measured ones are large. Against 19 etch rates of Si, Ge and their compounds, each taken as one site's barrier, it's 27 kJ/mol (30%) off, and orders only 16 of 21 clear pairs rightly, so it doesn't predict selectivities. Its 22 activation energies are 30 kJ/mol (51%) too low on average. No molecule tested an oxidation, fluoride's attack on Si, or any bond of Si or Ge but Si–O, and nothing tested HfO₂, ZrO₂, a low-k film or any III–V compound but AlN. For bonds of Ge, ωB97M-V rightly makes SiGe slower than Si in TMAH, but with a barrier 40 kJ/mol (46%) too high. That of Ge in H₂O₂ is 57 (83%) too high, which wrongly makes it slower than Si there, though it really etches far faster. In our oxidations by peroxides, ωB97M-V is on average 14 kJ/mol (about 12% of the barrier) above CCSD(T) at 100 highest saddles whose O–O is over 1.7 Å, by up to 49, but on average level with it at 292 shorter ones. So a barrier with a long O–O is probably too high, and its choice between two mechanisms with unlike O–O lengths is unreliable. The products' complex is the lowest oxidised form that was found, which may lie further steps beyond the last saddle. In our own tests, three new searches in place of the one, with an earlier and less thorough way of following them up, moved 102 barriers by 4 kJ/mol (6%) on average, 13 of them by over 10, and by at most 26. Converging and vibrating the structures again in a triple-zeta basis on every atom moved 21 smaller cases' barriers by 1.2 kJ/mol (1.4%) on average, and by at most 4. The forces leave out the grid's response. Adding it, on a finer grid, moved 34 structures' free energies by 0.3 kJ/mol on average (0.4% of a typical barrier), and by at most 3.", "separate_reactants": {"about": "The zero of every level is the cluster alone at 1 mol/L, and the etchant together with its waters at 1 mol/L, each in the continuum. The etchant's waters are arranged as in a further search, for forms with fewer hydrogen bonds, whose softer vibrations lower the free energy. ", "cluster": {"centre": "Ge2", "centre's_charge": 0.23, "centre's_neighbours": [{"atoms": "Ge2–Si1", "group": "SiH₃, which leaves", "length_ang": 2.39, "bond_order": 1.01, "charge": 0.43}, {"atoms": "Ge2–H6", "group": "H", "length_ang": 1.542, "bond_order": 0.97, "charge": -0.09, "angle_from_the_leaving_atom": 111}, {"atoms": "Ge2–H7", "group": "H", "length_ang": 1.542, "bond_order": 0.97, "charge": -0.09, "angle_from_the_leaving_atom": 111}, {"atoms": "Ge2–H8", "group": "H", "length_ang": 1.542, "bond_order": 0.97, "charge": -0.09, "angle_from_the_leaving_atom": 111}], "highest_filled_eV": -10.049, "lowest_empty_eV": 1.314}, "etchant_with_its_waters": {"molecules": "HO₂⁻ + 3 H₂O", "highest_filled_eV": -8.871, "imaginary_modes_counted_as_real_per_cm": ["54i"]}}, "mechanism": "oxidation in several steps", "lowest_path_found": [{"point": "the reactants' complex", "molecules": "GeSiH₆ + HO₂⁻ + 3 H₂O", "free_energy_at_25_C_kJ_per_mol": {"PBE0-D3(BJ)": 43.0, "r²SCAN-D4": 39.9, "CCSD(T)": 47.0, "ωB97M-V in C-PCM": 38.8}, "energy_without_thermal_terms_by_ωB97M-V_kJ_per_mol": -19.7, "centre": "Ge1", "centre's_charge": 0.23, "centre's_neighbours": [{"atoms": "Ge1–Si2", "group": "SiH₃, which leaves", "length_ang": 2.381, "bond_order": 1.0, "charge": 0.45}, {"atoms": "Ge1–H8", "group": "H", "length_ang": 1.543, "bond_order": 0.97, "charge": -0.09, "angle_from_the_leaving_atom": 111}, {"atoms": "Ge1–H9", "group": "H", "length_ang": 1.55, "bond_order": 0.95, "charge": -0.1, "angle_from_the_leaving_atom": 112}, {"atoms": "Ge1–H10", "group": "H", "length_ang": 1.546, "bond_order": 0.96, "charge": -0.1, "angle_from_the_leaving_atom": 112}], "imaginary_modes_counted_as_real_per_cm": ["4i"]}, {"point": "saddle 1", "what": "Between the two ends of its descents, Si2–O3 forms.", "unstable_mode_per_cm": "55i", "that_mode_mostly_changes": ["Si2–O3"], "free_energy_at_25_C_kJ_per_mol": {"PBE0-D3(BJ)": 45.8, "r²SCAN-D4": 42.9, "CCSD(T)": 49.5, "ωB97M-V in C-PCM": 39.8}, "energy_without_thermal_terms_by_ωB97M-V_kJ_per_mol": -22.0, "centre": "Ge1", "centre's_charge": 0.21, "centre's_neighbours": [{"atoms": "Ge1–Si2", "group": "SiH₃(O), which leaves", "length_ang": 2.384, "bond_order": 0.99, "charge": 0.48}, {"atoms": "Ge1–H8", "group": "H", "length_ang": 1.546, "bond_order": 0.97, "charge": -0.09, "angle_from_the_leaving_atom": 111}, {"atoms": "Ge1–H9", "group": "H", "length_ang": 1.549, "bond_order": 0.96, "charge": -0.1, "angle_from_the_leaving_atom": 113}, {"atoms": "Ge1–H10", "group": "H", "length_ang": 1.548, "bond_order": 0.96, "charge": -0.1, "angle_from_the_leaving_atom": 112}], "other_changing_bonds": [{"atoms": "Si2–O3", "length_ang": 2.417, "bond_order": 0.14}], "other_imaginary_modes_counted_as_real_per_cm": ["11i"]}, {"point": "intermediate 1", "what": "an intermediate with the bond whole", "molecules": "GeSiH₇O₂⁻ + 3 H₂O", "free_energy_at_25_C_kJ_per_mol": {"PBE0-D3(BJ)": 30.7, "r²SCAN-D4": 26.7, "CCSD(T)": 32.2, "ωB97M-V in C-PCM": 17.2}, "energy_without_thermal_terms_by_ωB97M-V_kJ_per_mol": -36.1, "centre": "Ge1", "centre's_charge": -0.02, "centre's_neighbours": [{"atoms": "Ge1–Si2", "group": "SiH₃(O), which leaves", "length_ang": 2.566, "bond_order": 0.72, "charge": 0.71}, {"atoms": "Ge1–H8", "group": "H", "length_ang": 1.576, "bond_order": 0.96, "charge": -0.14, "angle_from_the_leaving_atom": 117}, {"atoms": "Ge1–H9", "group": "H", "length_ang": 1.576, "bond_order": 0.96, "charge": -0.14, "angle_from_the_leaving_atom": 118}, {"atoms": "Ge1–H10", "group": "H", "length_ang": 1.576, "bond_order": 0.96, "charge": -0.14, "angle_from_the_leaving_atom": 117}]}, {"point": "saddle 2", "what": "Between the two ends of its descents, Ge1–O3 forms, Ge1–Si2 breaks, O3–O4 breaks and H20 moves from O7 to O4.", "unstable_mode_per_cm": "355i", "that_mode_mostly_changes": ["O3–O4", "Ge1–O3"], "free_energy_at_25_C_kJ_per_mol": {"PBE0-D3(BJ)": 53.6, "r²SCAN-D4": 30.1, "CCSD(T)": 52.1, "ωB97M-V in C-PCM": 47.9}, "energy_without_thermal_terms_by_ωB97M-V_kJ_per_mol": 0.6, "centre": "Ge1", "centre's_charge": 0.05, "centre's_neighbours": [{"atoms": "Ge1–Si2", "group": "SiH₃(O), which leaves", "length_ang": 2.568, "bond_order": 0.61, "charge": 0.75}, {"atoms": "Ge1–O3", "group": "O(O)(Si)", "length_ang": 2.673, "bond_order": 0.14, "charge": -0.56, "hydrogen_bonds_accepted": 1, "angle_from_the_leaving_atom": 39}, {"atoms": "Ge1–H8", "group": "H", "length_ang": 1.562, "bond_order": 0.96, "charge": -0.12, "angle_from_the_leaving_atom": 120}, {"atoms": "Ge1–H9", "group": "H", "length_ang": 1.569, "bond_order": 0.94, "charge": -0.13, "angle_from_the_leaving_atom": 105}, {"atoms": "Ge1–H10", "group": "H", "length_ang": 1.561, "bond_order": 0.96, "charge": -0.12, "angle_from_the_leaving_atom": 120}], "other_changing_bonds": [{"atoms": "O3–O4", "length_ang": 1.586, "bond_order": 0.86}], "other_imaginary_modes_counted_as_real_per_cm": ["5i"]}, {"point": "the products' complex", "molecules": "GeH₄O + SiH₃O⁻ + 3 H₂O", "free_energy_at_25_C_kJ_per_mol": {"PBE0-D3(BJ)": -393.7, "r²SCAN-D4": -405.4, "CCSD(T)": -415.8, "ωB97M-V in C-PCM": -410.2}, "energy_without_thermal_terms_by_ωB97M-V_kJ_per_mol": -477.0, "centre": "Ge1", "centre's_charge": 0.81, "centre's_neighbours": [{"atoms": "Ge1–Si2", "group": "SiH₃(O), which leaves", "length_ang": 4.636, "bond_order": 0, "charge": 1.01}, {"atoms": "Ge1–O4", "group": "OH", "length_ang": 1.813, "bond_order": 0.76, "charge": -0.89, "hydrogen_bonds_accepted": 1}, {"atoms": "Ge1–H8", "group": "H", "length_ang": 1.536, "bond_order": 0.95, "charge": -0.1}, {"atoms": "Ge1–H9", "group": "H", "length_ang": 1.542, "bond_order": 0.92, "charge": -0.13}, {"atoms": "Ge1–H10", "group": "H", "length_ang": 1.54, "bond_order": 0.94, "charge": -0.12}]}], "barrier": {"at_25_C_kJ_per_mol": {"ωB97M-V": 60.6, "PBE0-D3(BJ)": 53.6, "r²SCAN-D4": 42.9, "LC-ωPBE-D3(BJ)": 85.0, "CCSD(T)": 52.1, "ωB97M-V in C-PCM": 47.9}, "range_over_the_methods_kJ_per_mol": 42.1, "that_range_as_percent_of_ωB97M-V's_barrier": 70, "by_ωB97M-V_it_runs": "from the separate reactants to saddle 2", "its_parts_by_ωB97M-V_kJ_per_mol": {"energy_in_a_vacuum": -60.1, "the_continuum": 60.7, "zero_point_energy": 7.9, "thermal_enthalpy": -2.6, "minus_T_times_entropy": 54.7}, "the_same_rise_by_the_structures'_B3LYP-D4_kJ_per_mol": 67.6}, "rates": [{"celsius": 25, "barrier_by_ωB97M-V_kJ_per_mol": 60.6, "log10_of_the_rate_per_second_with_1_mol_per_L_of_etchant": {"ωB97M-V": 2.2, "PBE0-D3(BJ)": 3.4, "r²SCAN-D4": 5.3, "LC-ωPBE-D3(BJ)": -2.1, "CCSD(T)": 3.7, "ωB97M-V in C-PCM": 4.4}, "log10_of_the_dilute_rate_constant_from_the_separate_reactants_by_ωB97M-V_L_per_mol_s": 2.2}, {"celsius": 80, "barrier_by_ωB97M-V_kJ_per_mol": 70.2, "log10_of_the_rate_per_second_with_1_mol_per_L_of_etchant": {"ωB97M-V": 2.5, "PBE0-D3(BJ)": 3.5, "r²SCAN-D4": 5.0, "LC-ωPBE-D3(BJ)": -1.1, "CCSD(T)": 3.7, "ωB97M-V in C-PCM": 4.4}}], "net_reaction": {"about": "That bond's reaction with the neutral reagent, between separate molecules in the continuum with no explicit water, each at 1 mol/L but for water, which is pure. The path's own products may differ from these, as by taking up water. Against eight measured equilibria, ωB97M-V's net reactions are 28 kJ/mol (109%) too favourable for the four in which HF replaces a borate's OH, and 6 (47%) off on average for the rest.", "smiles": "OO + [SiH3][GeH3] >> O + [SiH3][O][GeH3]", "free_energy_at_25_C_kJ_per_mol": {"ωB97M-V": -427.3, "PBE0-D3(BJ)": -405.8, "r²SCAN-D4": -416.5, "CCSD(T)": -434.1, "ωB97M-V in C-PCM": -424.4}, "energy_without_thermal_terms_by_ωB97M-V_kJ_per_mol": -441.3}, "starts_in_the_search": 8715, "series": ["Ge–SiH₃, with H or SiH₃ on the centre, in which what changes is the number of SiH₃ groups on the centre", "Ge–SiH₃, with H or OH on the centre, in which what changes is the number of OH groups on the centre", "Ge–SiH₃, with H or F on the centre, in which what changes is the number of F groups on the centre", "MH₃–M′H₃, in which what changes is the elements M and M′", "GeH₃–SiH₃ with each etchant"], "structures_ang": {"the separate cluster": ["Si -0.064 -1.006 -0.659", "Ge 0.063 0.990 0.649", "H -1.444 -1.201 -1.174", "H 0.865 -0.924 -1.816", "H 0.305 -2.189 0.162", "H -0.323 2.220 -0.197", "H 1.495 1.201 1.182", "H -0.896 0.911 1.854"], "the reactants' complex": ["Ge 0.128 -1.151 -2.349", "Si -0.525 1.082 -1.837", "O 0.847 0.147 0.374", "O 2.305 0.082 0.313", "O -1.566 -0.014 3.070", "O -0.141 -1.911 1.557", "O 0.140 1.985 2.044", "H -0.657 -2.176 -1.503", "H -0.119 -1.510 -3.836", "H 1.634 -1.384 -2.092", "H -1.420 1.163 -0.657", "H -1.340 1.591 -2.987", "H 0.625 2.011 -1.726", "H 2.459 -0.379 -0.531", "H -1.157 -0.759 2.574", "H -1.044 0.764 2.770", "H -0.627 -2.395 0.873", "H 0.298 -1.129 1.058", "H 0.464 1.305 1.354", "H -0.302 2.677 1.530"], "saddle 1": ["Ge 0.127 -1.232 -2.353", "Si -0.396 1.019 -1.765", "O 0.744 0.313 0.247", "O 2.199 0.269 0.176", "O -1.401 -0.101 3.234", "O -0.134 -1.840 1.419", "O 0.081 2.019 2.107", "H -0.817 -2.224 -1.635", "H 0.000 -1.515 -3.871", "H 1.570 -1.627 -1.955", "H -1.384 1.173 -0.668", "H -1.189 1.503 -2.961", "H 0.746 1.965 -1.752", "H 2.361 -0.417 -0.496", "H -1.046 -0.800 2.640", "H -0.952 0.712 2.911", "H -0.672 -2.297 0.757", "H 0.237 -1.030 0.931", "H 0.372 1.403 1.355", "H -0.447 2.708 1.677"], "intermediate 1": ["Ge 0.141 -2.832 -2.315", "Si 0.045 -0.405 -1.485", "O -1.133 1.960 -0.675", "O 0.172 1.352 -0.890", "O 1.811 1.785 1.172", "O 0.435 0.191 2.893", "O -1.909 1.086 1.799", "H 0.884 -3.101 -3.678", "H 0.852 -3.891 -1.391", "H -1.229 -3.561 -2.587", "H -0.744 -0.012 -2.687", "H -0.733 -0.834 -0.288", "H 1.539 -0.346 -1.469", "H -1.391 1.644 0.233", "H 1.738 2.715 1.434", "H 1.197 1.681 0.390", "H 0.615 -0.725 2.631", "H 1.013 0.745 2.306", "H -2.204 1.818 2.362", "H -1.098 0.731 2.244"], "saddle 2": ["Ge 0.850 -0.788 -2.392", "Si -1.091 -1.810 -1.056", "O -0.090 -0.964 0.104", "O -0.593 -0.978 1.609", "O 0.980 2.885 1.501", "O 2.277 0.492 0.792", "O -1.437 1.614 1.738", "H 0.999 0.764 -2.474", "H 0.581 -1.206 -3.880", "H 2.308 -1.286 -2.139", "H -0.818 -3.161 -1.656", "H -2.032 -2.274 0.066", "H -2.104 -1.123 -1.924", "H -1.363 -1.578 1.515", "H 1.222 3.199 2.385", "H 1.879 1.352 1.052", "H 1.510 -0.046 0.510", "H -1.979 1.770 0.949", "H 0.082 2.480 1.611", "H -1.181 0.659 1.689"], "the products' complex": ["Ge -0.844 2.595 -0.080", "Si -1.234 -1.843 -1.363", "O -0.276 -1.029 -0.354", "O 0.344 1.462 -0.851", "O 2.793 1.000 0.370", "O -1.041 -0.555 2.147", "O 2.136 -1.745 0.399", "H -0.508 3.974 -0.665", "H -0.638 2.566 1.448", "H -2.265 2.137 -0.454", "H -0.574 -3.061 -1.930", "H -2.492 -2.320 -0.707", "H -1.663 -1.018 -2.535", "H 0.082 0.499 -0.686", "H 1.194 -1.529 0.111", "H 2.675 0.028 0.450", "H -0.921 0.398 2.270", "H 1.952 1.284 -0.058", "H -0.767 -0.723 1.199", "H 2.046 -2.119 1.288"]}, "run_times": ["search by a learned potential (OrbMol-v2) plus a model of solvation, 2 runs (12 to 20 atoms): 329 to 1,215 s each on 16 vCPUs (AMD EPYC).", "convergence of saddles, with the descents to their ends, by B3LYP-D4 in C-PCM water, in PySCF, 2 runs (20 atoms): 357 to 501 s each on 8 vCPUs (AMD EPYC).", "relaxation of the lowest candidates by B3LYP-D4 in C-PCM water, in PySCF, 4 runs (20 atoms): 51 to 458 s each on 8 vCPUs (AMD EPYC, Intel Xeon).", "vibrations by B3LYP-D4 in C-PCM water, in PySCF, 5 runs (20 atoms): 266 to 690 s each on 16 vCPUs (AMD EPYC, Intel Xeon).", "search by a learned potential (OrbMol-v2) plus a model of solvation, 4 runs (3 to 9 atoms): 10 to 168 s each on 4 vCPUs (AMD EPYC).", "relaxation of the lowest candidates by B3LYP-D4 in C-PCM water, in PySCF, 5 runs (3 to 12 atoms): 14 to 139 s each on 4 vCPUs (AMD EPYC).", "vibrations by B3LYP-D4 in C-PCM water, in PySCF, 5 runs (3 to 12 atoms): 7 to 170 s each on 4 vCPUs (AMD EPYC).", "def2-TZVPD single points in PySCF, in four functionals in SMD water, and in ωB97M-V also in C-PCM and a vacuum, 10 runs (3 to 20 atoms): 18 to 537 s each on 4 vCPUs (AMD EPYC, Intel Xeon)."]}